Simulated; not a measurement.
{"formula": "KOH", "space_group": "P2_1/c", "property": "Seebeck coefficient against doping and temperature", "of": {"carriers": "electrons"}, "method": {"name": "Boltzmann equation at a constant relaxation time, on r²SCAN's bands with spin–orbit coupling", "program": "The DFT code and BoltzTraP2 26.3.1", "known_error": "In our only tests with gaps over 1 eV in r²SCAN, on three oxides and TiCoSb, whose gaps reach 2.2 eV, it fell short of all 14 measured coefficients, typically by a third."}, "notes": ["BoltzTraP2 interpolated the bands from 173 k-points that symmetry leaves distinct, and misses further points near the edges by about 1 meV.", "Each mass is that of one parabolic band with as many electrons and the same conductivity or Seebeck coefficient.", "The values without an axis are for grains of all orientations side by side. In so low a symmetry the axes are the conductivity's principal ones, which are found anew at each doping and temperature.", "While one sign of carrier conducts, the coefficient depends on how the relaxation time changes with energy, and not on its length. The second set of values has scattering in proportion to the density of states, which in doped crystals missed measurements by more, nearly always falling short, and sometimes had the wrong sign.", "The highest power factor is sought among the dopings of 10¹⁷ to 10²¹ per cm³ that give the coefficient the carriers' own sign, and leave the Fermi level within 0.5 eV of the gap.", "Doping only moves the Fermi level in the static crystal's bands, which is crude at 10²¹ per cm³. Phonon drag and polarons are left out, and whether the crystal can be so doped or so heated isn't calculated.", "The remaining notes are on the crystal's structure and ground state.", "The gap in r²SCAN is typically 20 to 30% too narrow, by our tests."], "caution": "Some of these results are doubtful; see the notes after them.", "values": {"net_doping_per_cm3": [1e+18, 1e+19, 1e+20, 1e+21], "seebeck_coefficient_microvolt_per_K": {"300 K": [-395, -205, -64, null], "600 K": [-485, -289, -117, null], "900 K": [-538, -341, -158, null]}, "seebeck_coefficient_with_scattering_by_density_of_states_microvolt_per_K": {"300 K": [-346, -163, -42, null], "600 K": [-437, -244, -83, null], "900 K": [-489, -293, -118, null]}, "seebeck_coefficient_by_axis_microvolt_per_K": {"best conducting": {"300 K": [-395, -205, -64, null], "600 K": [-485, -290, -118, null], "900 K": [-538, -342, -159, null]}, "second": {"300 K": [-394, -205, -64, null], "600 K": [-484, -289, -117, null], "900 K": [-538, -341, -158, null]}, "third": {"300 K": [-395, -205, -64, null], "600 K": [-484, -289, -117, null], "900 K": [-538, -341, -158, null]}}, "conductivity_over_relaxation_time_1e18_per_ohm_m_s": {"300 K": [0.06, 0.6, 5.8, null], "600 K": [0.059, 0.59, 5.7, null], "900 K": [0.058, 0.57, 5.6, null]}, "conductivity_over_relaxation_time_by_axis_1e18_per_ohm_m_s": {"best conducting": {"300 K": [0.06, 0.6, 5.8, null], "600 K": [0.059, 0.59, 5.8, null], "900 K": [0.058, 0.58, 5.7, null]}, "second": {"300 K": [0.06, 0.6, 5.8, null], "600 K": [0.059, 0.58, 5.7, null], "900 K": [0.057, 0.57, 5.6, null]}, "third": {"300 K": [0.06, 0.59, 5.7, null], "600 K": [0.058, 0.58, 5.7, null], "900 K": [0.057, 0.57, 5.6, null]}}, "fermi_level_above_the_conduction_band_bottom_eV": {"300 K": [-0.05, 0.02, 0.16, null], "600 K": [-0.16, -0.04, 0.15, null], "900 K": [-0.29, -0.11, 0.13, null]}, "conductivity_mass_in_electron_masses": {"300 K": [0.47, 0.47, 0.49, null], "600 K": [0.48, 0.48, 0.49, null], "900 K": [0.49, 0.49, 0.5, null]}, "seebeck_mass_in_electron_masses": {"300 K": [0.46, 0.46, 0.47, null], "600 K": [0.47, 0.47, 0.47, null], "900 K": [0.47, 0.47, 0.47, null]}, "highest_power_factor_over_relaxation_time_1e10_W_per_m_K2_s": {"300 K": 2.8, "600 K": 7.9, "900 K": 14}, "doping_at_that_power_factor_per_cm3": {"300 K": 3e+19, "600 K": 8e+19, "900 K": 1e+20}, "seebeck_coefficient_at_that_power_factor_microvolt_per_K": {"300 K": -130, "600 K": -132, "900 K": -135}, "gap_of_these_bands_eV": 4.56}, "structure": {"cell": {"a": 5.607, "b": 3.966, "c": 7.843, "beta": 110.81}, "sites": [["K", "4e", 0.2202, 0.2486, 0.4307], ["O", "4e", 0.2889, 0.7309, 0.1992], ["H", "4e", 0.4319, 0.6128, 0.733]], "relaxed_in": "r²SCAN", "starting_structure": "a measured one, of the deuterated compound, from the Crystallography Open Database"}, "ground_state": {"method": "r²SCAN", "program": "dft", "energy_above_hull_meV_per_atom": 0, "magnetic_order": "none"}, "notes_on_the_results": {"notes": ["The bands have a gap of 4.56 eV, against a gap of 4.56 eV without spin–orbit coupling.", "Within 0.3 eV of their bottom, the conduction bands have minima at Γ (one valley).", "A null Seebeck coefficient at one doping is where the Fermi level would lie over 0.5 eV beyond the gap, which wasn't calculated."]}, "run_times": {"this_property": ["r²SCAN+SOC single point with band energies, 3 runs (12 atoms, 60 k-points): from 9 s (bands at 72 k-points) to 11 s (bands at 101 k-points) on 16 vCPUs (AMD EPYC), summing to 29 s.", "BoltzTraP2, band interpolation and Boltzmann transport (12 atoms, 9 bands, 173 irreducible k-points): 6 s on 4 vCPUs (Intel Xeon).", "BoltzTraP2, band interpolation and search for valleys (12 atoms, 9 bands, 173 irreducible k-points): 3 s on 4 vCPUs (Intel Xeon).", "Together these used 8.3 vCPU-minutes."]}}